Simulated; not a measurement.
{"formula": "NdP5", "space_group": "P2_1/m", "property": "surface energy and band edges", "of": {"face": "(0 1 0)", "terminations": ["P, with P at 0.57 Å, P at 1.15 Å and P at 1.73 Å beneath it as cut", "NdP, with P at 1.53 Å beneath it as cut"]}, "method": {"name": "r²SCAN on a slab, with HSE06 for the band edges that are marked so", "program": "our DFT code", "known_error": "In our tests on ten faces, ionisation energies were on average 0.4 eV off in HSE06 and 0.8 in r²SCAN, and up to 1.1 and 1.7 too low (MgO), and seven faces' affinities 0.3 and 0.4 eV off on average, and up to 0.9 and 1.2; the surface energy is untested."}, "notes": ["The band edges are the crystal's own, and leave out the face's states in the gap, which either side may hold.", "The cut breaks 11.1 Nd–P (3.04 to 3.09 Å) and 3.7 P–P (2.21 Å) bonds per nm², for the two new faces together.", "The slab's two sides differ, so its energy and stress are their means, and any pair of numbers is in the order of the terminations.", "The band edges leave out the 4f levels of Nd, which may really lie in the gap and set the ionisation energy or the affinity.", "The slab is bare and stoichiometric. A learned potential (PET-OMat) chose its cut and starting positions, from which r²SCAN relaxed it, with its middle held. A reconstruction may have been missed.", "The remaining notes are on the crystal's structure and ground state.", "Nd is calculated as trivalent, with its 4f electrons held in the core, so their moment and levels are left out. Its PAW file is pslibrary's, regenerated with an added f projector that was set by agreement with VASP."], "caution": "Some of these results are doubtful; see the notes after them.", "structure": {"cell": {"a": 5.06, "b": 9.58, "c": 5.471, "beta": 102.19}, "sites": [["Nd", "2e", 0.0084, 0.25, 0.3491], ["P", "2e", 0.2924, 0.25, 0.9011], ["P", "4f", 0.2946, 0.5303, 0.4014], ["P", "4f", 0.3858, 0.5901, 0.0481]], "relaxed_in": "r²SCAN", "starting_structure": "a calculated one from the Materials Project", "slab": {"atoms": 36, "thickness_A": 28.7, "surface_cell": {"a": 5.06, "b": 5.47, "gamma": 102.2}}}, "values": {"mean_surface_energy_J_per_m2": 0.91, "ionisation_energy_eV": [5.16, 4.24], "electron_affinity_eV": [4.98, 4.06], "ionisation_energy_hse06_eV": [5.34, 4.49], "electron_affinity_hse06_eV": [4.79, 3.94], "empty_surface_states_below_conduction_bottom_eV": 0.12, "mean_tensile_surface_stress_averaged_over_directions_N_per_m": 1.3, "outer_atoms_move_out_from_slab_middle_A": [{"P": -0.09}, {"Nd": -0.56, "P": 0.13}]}, "ground_state": {"method": "r²SCAN", "program": "our DFT code", "energy_above_hull_meV_per_atom": 0, "magnetic_order_without_4f_moments": "none"}, "notes_on_the_results": {"notes": ["HSE06 was run on a mesh that is coarse for a slab with no gap, so its band edges are less sure.", "Another cut of this face gives 0.9 J/m².", "The remaining notes are on the crystal's structure and ground state.", "In r²SCAN, a gap as narrow as this crystal's is often half the real one, or less."]}, "run_times": {"this_property": ["The learned potential PET-OMat, first guess at the structure, which DFT may not use (12 atoms): 9 s on 4 vCPUs (AMD EPYC).", "The learned potential PET-OMat, screening and relaxations of candidate slabs, 3 runs (at most 128 atoms): from 63 s (1 face) to 6.4 min (14 faces) on 16 vCPUs (AMD EPYC), summing to 8.9 min.", "Our DFT code, r²SCAN relaxation in a fixed cell, 11 runs (cell with vacuum): from 26 s (24 atoms, 25 k-points, 6 steps) to 7.0 min (120 atoms, 14 k-points, 10 steps) on 16 vCPUs (AMD EPYC), summing to 21 min.", "Our DFT code, r²SCAN single point, 24 runs: from 10 s (24 atoms, 96 k-points) to 6.5 min (120 atoms, 30 k-points, cell with vacuum) on 16 vCPUs (AMD EPYC), summing to 31 min.", "Our DFT code, r²SCAN single point, 5 runs: from 14 s (12 atoms, 126 k-points) to 27 s (36 atoms, 6 k-points, cell with vacuum) on 4 vCPUs (AMD EPYC), summing to 1.8 min.", "Our DFT code, r²SCAN single point with band energies, 4 runs (cell with vacuum): from 53 s (60 atoms, 18 k-points, bands at 18 k-points) to 2.0 min (72 atoms, 18 k-points, bands at 22 k-points) on 16 vCPUs (AMD EPYC), summing to 5.7 min.", "Our DFT code, r²SCAN single point with band energies, 2 runs (12 atoms, bands at 1 k-point): 10 s (90 k-points) and 13 s (64 k-points) on 4 vCPUs (AMD EPYC).", "Our DFT code, HSE06 single point, 6 runs: from 2.5 min (12 atoms, 64 k-points) to 73 min (72 atoms, 4 k-points, cell with vacuum) on 16 vCPUs (AMD EPYC), summing to 1.9 h.", "Together these used 48 vCPU-hours.", "These runs were for 5 cuts of its faces together."]}}